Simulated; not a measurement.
{"formula": "Ca5MgTe6", "space_group": "C2/m", "property": "point defect", "of": {"defect": "La on Ca's site", "site": ["Ca", "2a", 0, 0, 0]}, "method": {"name": "DD-RSH-CAM supercell at one k-point, with the atoms held where r²SCAN+rVV10 left them after a search in PBEsol, and corrected for its size", "program": "VASP 6.6.1, with our DFT code for the band gap and the permittivities, and pydefect 0.10.1 for the correction", "known_error": "Seventeen donors' levels were 0.19 eV from measured ones on average, but the six deeper than 0.1 eV were 0.4 off and the worst 1.7."}, "notes": ["Charges from +1 to −3 were calculated, in a supercell of 48 atoms whose images lie 11.8 Å apart. There, at one mean-value k-point, away from Γ, VASP relaxed 22 defect structures with PBEsol, and then, with r²SCAN+rVV10, the best at each charge that the defect held. A relaxation stops, often at its first step in the second functional, once it is predicted to gain under 4 meV more in the first or 8 meV in the second, and that gain is counted. One that runs out of steps may have up to 50 meV left. The size correction (after Kumagai and Oba) uses a static permittivity of 13.2 to 13.5 by axis. Of three sites it is on the one that is lowest at a charge of +1, by 0.00 and 0.02 eV in PBEsol. Its other charges were started only there, and on another site its levels may differ.", "Each charge's spin was chosen at a k-point that splits degenerate levels, and in PBEsol unless another came close there, so a higher one may be the true one. Only the nearest neighbours are listed, so longer bonds may be left out.", "The remaining notes are on the crystal's structure and ground state.", "The gap in r²SCAN+rVV10 is typically 20 to 30% too narrow, by our tests.", "With spin–orbit coupling a gap in r²SCAN+rVV10 is usually too narrow, so it needn't be nearer the real one than the gap without."], "caution": "Some of these results are doubtful; see the notes after them.", "values": {"host_band_gap_eV": 2.78, "stable_charges": null, "transition_levels": [{"charges": "+1/0", "above_valence_band_eV": null, "below_conduction_band_eV": null}, {"charges": "0/-1", "above_valence_band_eV": null, "below_conduction_band_eV": null}]}, "structure": {"cell": {"a": 7.693, "b": 13.328, "c": 7.691, "beta": 109.49}, "sites": [["Ca", "2a", 0, 0, 0], ["Ca", "4g", 0, 0.3307, 0], ["Ca", "4h", 0, 0.166, 0.5], ["Mg", "2d", 0, 0.5, 0.5], ["Te", "4i", 0.2592, 0, 0.7438], ["Te", "8j", 0.2425, 0.3384, 0.7435]], "relaxed_in": "r²SCAN+rVV10", "starting_structure": "a calculated one from the Alexandria database"}, "ground_state": {"method": "r²SCAN+rVV10", "program": "our DFT code", "energy_above_hull_meV_per_atom": 21, "magnetic_order": "none"}, "repeats": [{"of": "the study of a defect in DD-RSH-CAM", "report": ["Where the record gives no value, any figure that this repeat has for it isn't a value either.", "Our DFT code repeated one DD-RSH-CAM run for each charge that counts, on the structure that was picked from VASP's runs, with its own PAW files. Counting from the valence-band top, it has (+1/0) at 2.43 eV (2.44 eV); (0/−1) at 2.74 eV (2.75 eV). VASP's values are in brackets. The gap, the step from the supercell's k-point to the true valence-band top and the permittivity weren't repeated. Our DFT code's orbitals weren't examined, so VASP's runs decide which states count.", "The repeat doesn't remove any doubt that the notes give."], "run_times": {"this_calculation": ["Our DFT code, DD-RSH-CAM single point, 5 runs (48 atoms, 1 k-point): from 11 min to 37 min (spin-polarised) on 16 vCPUs (Intel Xeon), summing to 1.8 h.", "pydefect, finite-size charge corrections, 3 runs: 2 to 4 s each on 4 vCPUs (Intel Xeon), summing to 8 s.", "Our DFT code, r²SCAN+rVV10 single point with band energies (12 atoms, 4×4×4 k-mesh, bands at 26 k-points): 16 s on 16 vCPUs (Intel Xeon).", "Together these used 29 vCPU-hours."]}}], "notes_on_the_results": {"notes": ["VASP then ran DD-RSH-CAM on four of the defect's structures and on the perfect cell, with the atoms held. Those are the states that were stable in r²SCAN or might become so, with any other spin that lay lowest in PBEsol but that neither of the two could hold, and the hybrid hasn't tested any other charge. The valence-band top is the perfect cell's highest level, moved by r²SCAN's step from its k-point to the true top, and the gap of 2.8 eV is DD-RSH-CAM's by our DFT code. These values leave out spin–orbit coupling, which narrows the ground state's gap by 0.27 eV. DD-RSH-CAM's share of exact exchange falls from 100% at short range to 16% at long range, which is the inverse of the crystal's electronic permittivity, and is half way between at 0.4 Å.", "The study in r²SCAN has these doubts. At a charge of 0 the electron settles on La, whose empty 4f levels r²SCAN puts too low, so that charge's energy and levels aren't settled. The hybrid ran only on its structures, so a level beside a charge of 0 isn't settled here either.", "As the Fermi level rises through the gap, the defect's charge seems to go from +1 to 0, then −1. (+1/0) isn't settled, and came out 2.44 eV above the valence-band top and 0.34 eV below the conduction-band bottom. (0/−1) isn't settled, and came out 2.75 eV above the valence-band top and 0.03 eV below the conduction-band bottom.", "Counting from the valence-band top, the study from r²SCAN+rVV10's energies, in HSE06's gap of 2.4 eV, has (+1/0) at 2.21 eV. That puts (+1/0) 0.17 eV below HSE06's conduction-band bottom. Not all of that study's levels are settled.", "At a charge of +1, it has 6 Te at 3.17 to 3.22 Å, where Ca had 6 Te at 3.14 to 3.24 Å. At a charge of 0, with one unpaired electron and 62% of the atoms' spin on one La, it has 6 Te at 3.18 to 3.25 Å, where Ca had 6 Te at 3.14 to 3.24 Å. At a charge of −1, with two unpaired electrons and 55% of the atoms' spin on one La, it has 6 Te at 3.21 to 3.31 Å, where Ca had 6 Te at 3.14 to 3.24 Å.", "Where La has a partly filled d or f shell, its levels are less sure, since its structures and spins come from semilocal functionals, and a hybrid too can misplace such a shell. At a charge of −1 the extra electrons spread widely from each of the search's usual starting structures that settled in PBEsol, whose conduction band lies too low. So four distorted starting structures were relaxed again at a k-point where that band lies 0.17 eV higher. None gave a settled structure with those electrons localised in the gap. A DX centre isn't ruled out."]}, "run_times": {"this_property": ["Our DFT code, r²SCAN DFPT permittivity and Born charges with their ground state (12 atoms, 36 k-points, further k-points of its own for the field's response): 39 s on 16 vCPUs (AMD EPYC).", "Our DFT code, RPA@r²SCAN dielectric matrix at one q-point with its ground state (12 atoms, 1 k-point, 1,551 empty bands, 150 eV screening cutoff): 54 s on 16 vCPUs (Intel Xeon).", "Our DFT code, DD-RSH-CAM single point (12 atoms, 3×3×3 k-mesh): 1.9 min on 16 vCPUs (Intel Xeon).", "Our DFT code, DD-RSH-CAM's screened stand-in single point with band energies, 2 runs (12 atoms, 3×3×3 k-mesh): 2.5 min (bands at 3 k-points) and 3.1 min (bands at 1 k-point) on 16 vCPUs (Intel Xeon).", "Our DFT code, r²SCAN single point, 2 runs (12 atoms): 12 s (3×3×3 k-mesh) and 20 s (5×5×5 k-mesh) on 4 vCPUs (AMD EPYC).", "Our DFT code, r²SCAN single point with band energies (12 atoms, 3×3×3 k-mesh, bands at 73 k-points): 13 s on 16 vCPUs (AMD EPYC).", "Our DFT code, r²SCAN single point with band energies, 2 runs (12 atoms, 3×3×3 k-mesh): 17 s (bands at 23 k-points) and 18 s (bands at 32 k-points) on 4 vCPUs (AMD EPYC).", "Our DFT code, HSE06 single point with band energies, 2 runs (12 atoms, 3×3×3 k-mesh): 82 s (bands at 1 k-point) and 2.7 min (bands at 3 k-points) on 16 vCPUs (AMD EPYC).", "Our DFT code, r²SCAN single point with band energies (12 atoms, 4×4×4 k-mesh, bands at 4 k-points): 11 s on 4 vCPUs (AMD EPYC).", "Our DFT code, r²SCAN DFPT Γ-point phonons, permittivity and Born charges with their ground state (12 atoms, 36 k-points, further k-points of its own for the field's response): 73 s on 16 vCPUs (AMD EPYC).", "pydefect, finite-size charge corrections, 28 runs: 2 to 3 s each on 4 vCPUs, summing to 59 s.", "Its runs, timed or not, include those on the perfect crystal, and the semilocal search for the defect's structures."]}}